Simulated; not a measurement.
{"formula": "LaScSn6", "space_group": "P4/mmm", "property": "orbital make-up of the electronic states", "method": {"name": "r²SCAN, with Löwdin's projections of the states", "program": "our DFT code", "known_error": "In our tests on 61 crystals, our DFT code and VASP agreed within 0.05 eV on a centre and 1 point on a share nine times in ten, but another choice of orbitals often changes a share by 10 to 60% of itself, and typically moves a centre by 0.1 eV, or by 0.3 for an early metal's d and 0.7 for a metal's p."}, "notes": ["Our DFT code projects the states on free atoms' orbitals, made orthogonal by Löwdin's method, and our own script averages over energy, so counts and shares are approximate.", "A shell's centre is the mean energy of the middle 80% of its filled states, over all its element's atoms, and its marks are the means around their 10% and 90% points. Its count includes its share of the bonds, so a formally empty shell has one too.", "Energies are from the Fermi level, and states are counted down to −12 eV, or −17 for La 5d, Sc 3d, Sn 5s and Sn 5p. A shell may have gaps between its marks, so its centre is a mean and needn't be a level. Weight in a distant band can pull a mark far out, and the centre too.", "Densities of states are of both spins, and are converged to about 5%, except beside narrow peaks and in dips. Those at the Fermi level are averaged over about 0.1 eV, so beside a steep edge they take in its tail.", "The rest of the states lies in shells that aren't named, such as most elements' outer s, or in no orbital, as between the atoms. Most metals' empty p shells aren't projected on, so their neighbours' counts and shares take in part of that weight.", "The d shells of La and Sc are wide enough to take in part of the neighbours' states, so their weight in the filled states and at the Fermi level can be too high.", "The f shell of La is empty in the free atom, so its count is mixed in from other states, and its weight in the filled states and at the Fermi level depends much on the projection.", "These states are calculated without spin–orbit coupling, which would split Sn 5p.", "The remaining notes are on the crystal's structure and ground state.", "r²SCAN puts grey tin, the reference for Sn, about 0.1 eV per atom too far below white tin, the metal (against the real difference in Mehl et al., arXiv:2010.07168). So a metal's formation energy can be about 0.1 eV too high for each Sn atom, as our fit to measured intermetallics also finds, with a wide scatter. That changes its energy above the hull only where elemental Sn is a competing phase."], "values": {"filled_shells": {"La 5d": {"electrons_per_atom": 2.3, "centre_eV": -3.06, "lower_mark_eV": -7.6, "upper_mark_eV": -0.7}, "La 4f": {"electrons_per_atom": 0.2, "centre_eV": -1.25, "lower_mark_eV": -4.3, "upper_mark_eV": -0.1}, "Sc 3d": {"electrons_per_atom": 1.9, "centre_eV": -2.07, "lower_mark_eV": -6.3, "upper_mark_eV": -0.3}, "Sn 5s": {"electrons_per_atom": 1.5, "centre_eV": -7.11, "lower_mark_eV": -10.0, "upper_mark_eV": -2.2}, "Sn 5p": {"electrons_per_atom": 2.5, "centre_eV": -3.2, "lower_mark_eV": -7.9, "upper_mark_eV": -0.8}}, "states_at_the_fermi_level_per_eV_per_atom": 0.59, "mean_states_per_eV_per_atom_in_ranges_from_the_fermi_level": {"−1.5 to 0 eV": 0.46, "−0.3 to 0 eV": 0.49, "0 to 0.3 eV": 0.59, "0 to 1.5 eV": 0.79}, "shares_at_the_fermi_level_percent": {"Sn 5p": 51, "Sc 3d": 16, "Sn 5s": 12, "La 5d": 11, "La 4f": 4, "the rest": 5}, "states_at_the_fermi_level_per_eV_per_atom_of_its_element": {"La 5d": 0.5, "La 4f": 0.21, "Sc 3d": 0.76, "Sn 5s": 0.096, "Sn 5p": 0.4}}, "structure": {"cell": {"a": 4.755, "c": 9.193}, "sites": [["La", "1a", 0, 0, 0], ["Sc", "1b", 0, 0, 0.5], ["Sn", "1c", 0.5, 0.5, 0], ["Sn", "1d", 0.5, 0.5, 0.5], ["Sn", "4i", 0, 0.5, 0.265]], "relaxed_in": "r²SCAN", "starting_structure": "a calculated one from the Alexandria database"}, "ground_state": {"method": "r²SCAN", "program": "our DFT code", "energy_above_hull_meV_per_atom": 69, "magnetic_order": "none"}, "notes_on_the_results": {"notes": ["Within 1.5 eV of the Fermi level the density of states, per eV and atom and averaged over about 0.1 eV, is highest (1.09) at the upper end of that range. Within 1.5 eV of the Fermi level it is lowest (0.35) at −0.65 eV."]}, "run_times": {"this_property": ["Our DFT code, r²SCAN single point with density of states (8 atoms, 256 k-points, 1,372-point k-mesh for the density of states): 18 s on 16 vCPUs (AMD EPYC)."]}}